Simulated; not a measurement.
{"formula": "Ag2HgSnTe2Se2", "space_group": "Fmm2", "property": "surface energy and work function", "of": {"face": "(0 1 0)", "termination": "half a plane of Ag2Te2, with HgSnSe2 at 2.21 Å beneath it as cut"}, "method": {"name": "r²SCAN+rVV10 on a slab", "program": "dft", "known_error": "In our r²SCAN tests, work functions were 0.2 eV too low on average and up to 0.7 (37 faces of 16 crystals), and five elements' mean surface energies within 21% of measurement; compounds' are untested."}, "notes": ["The surface stress is rough: in our test on one face of a metal, it went from 0.8 to 1.9 N/m with the mesh and the thickness.", "The cut leaves half of one plane on each side, and a face that ends in a whole plane can have very different values.", "The cut breaks 3.7 Ag–Se (2.62 Å), 3.7 Ag–Te (2.76 Å) and 3.7 Hg–Te (2.81 Å) bonds per nm², for the two new faces together.", "The slab is bare and stoichiometric. A learned potential (PET-OMat) chose its cut and starting positions, from which r²SCAN+rVV10 relaxed it. A reconstruction may have been missed, and no other thickness was tried.", "The values leave out spin–orbit coupling.", "The remaining notes are on the crystal's structure and ground state.", "r²SCAN+rVV10 puts Cu's and Ag's filled d levels too high, so such a compound's gap is typically 0.6 to 1.1 eV too narrow, and can close."], "caution": "Some of these results are doubtful; see the notes after them.", "values": {"surface_energy_J_per_m2": 0.46, "work_function_eV": null, "tensile_surface_stress_averaged_over_directions_N_per_m": 0.2, "outer_atoms_move_out_from_slab_middle_A": {"Te": 0.27, "Ag": -1.11}}, "structure": {"cell": {"a": 8.687, "b": 8.952, "c": 12.519}, "sites": [["Ag", "8b", 0.25, 0.25, 0], ["Hg", "4a", 0, 0, 0.2336], ["Sn", "4a", 0, 0, 0.7296], ["Te", "8c", 0, 0.2447, 0.8641], ["Se", "8d", 0.2409, 0, 0.6086]], "relaxed_in": "r²SCAN+rVV10", "starting_structure": "a calculated one from the Open Quantum Materials Database", "slab": {"atoms": 24, "thickness_A": 13.4, "surface_cell": {"a": 7.62, "b": 7.62, "gamma": 110.5}}}, "ground_state": {"method": "r²SCAN+rVV10", "program": "dft", "energy_above_hull_meV_per_atom": 47, "magnetic_order": "none"}, "notes_on_the_results": {"notes": ["The crystal has next to no gap, but the slab has one of 0.73 eV, and its Fermi level is taken at the middle of that. So its levels are unreliable, and aren't given as values.", "Relaxing moves Ag atoms by up to 1.3 Å, so the values are of a face that has rearranged, and may no longer end as it was cut.", "Another cut of this face gives 0.44 J/m², as the mean of its two sides."]}, "run_times": {"this_property": ["The learned potential PET-OMat, first guess at the structure, which DFT may not use (8 atoms): 8 s on 4 vCPUs (AMD EPYC).", "The learned potential PET-OMat, screening and relaxations of candidate slabs, 3 runs (at most 112 atoms): from 54 s (1 face) to 4.7 min (13 faces) on 16 vCPUs (AMD EPYC), summing to 6.9 min.", "r²SCAN+rVV10 relaxation in a fixed cell, 5 runs (cell with vacuum): from 68 s (24 atoms, 25 k-points, 7 steps) to 4.8 min (48 atoms, 20 k-points, 8 steps) on 16 vCPUs (AMD EPYC), summing to 14 min.", "r²SCAN+rVV10 single point, 9 runs: from 30 s (8 atoms, 960 k-points) to 3.0 min (48 atoms, 40 k-points, cell with vacuum) on 16 vCPUs (AMD EPYC), summing to 15 min.", "r²SCAN+rVV10 single point with band energies, 2 runs (cell with vacuum): 89 s (24 atoms, 64 k-points, bands at 20 k-points) and 4.5 min (48 atoms, 40 k-points, bands at 17 k-points) on 16 vCPUs (AMD EPYC).", "Together these used 11 vCPU-hours.", "These runs were for 5 cuts of its faces together."]}}